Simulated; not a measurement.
{"material": "amorphous Zn₇₄Si₂₆ oxide", "nominal_atomic_percent": {"O": 55.75, "Si": 11.5, "Zn": 32.74}, "how_its_cells_were_made": "The learned potential PET-MAD-S 1.6 cooled 6 melts of about 100 atoms (starting temperature 3100 to 4000 K) at 69 to 87 K/ps, with its pressure corrected to DFT's, to 45% of their starting temperature, and then to 300 K in a few ps. VASP, in r²SCAN+rVV10 without spin, then relaxed each glass's atoms and volume at 0 K. Springs kept the hot anions from pairing. So fast a quench leaves more disorder than a real glass has, and the composition may really crystallise or unmix.", "cell": "Number 5 of 6. One cell's values scatter about the glass's.", "atoms_in_the_cell": {"O": 55, "Si": 11, "Zn": 33}, "structure": {"method": "A learned potential's quench, last relaxed in r²SCAN+rVV10 by our DFT code.", "cubic_cell_side_angstrom": 10.674, "positions_angstrom": {"O": [[0.13, 1.5, 1.4], [7.74, 10.56, 3.88], [2.53, 2.92, 2.25], [9.59, 1.09, 9.39], [3.48, 5.46, 1.98], [10.45, 10.39, 5.83], [3.21, 1.37, 7.01], [1.87, 4.54, 6.89], [7.5, 0.7, 1.21], [2.17, 7.63, 7.93], [0.76, 1.92, 7.65], [9.93, 7.77, 5.75], [5.18, 4.19, 10.52], [4.78, 1.89, 1.05], [1.2, 2.94, 4.85], [7.08, 6.23, 6.44], [0.25, 10.22, 3.16], [6.8, 3.98, 2.84], [8.91, 2.14, 7.12], [8.2, 3.39, 0.6], [3.73, 7.97, 2.73], [10.04, 4.66, 5.93], [6.2, 0.73, 5.94], [2.6, 8.81, 5.43], [7.42, 4.81, 8.64], [2.76, 2.8, 9.19], [10.6, 4.52, 2.01], [1.97, 0.18, 9.12], [4.05, 6.83, 6.29], [8.02, 9.55, 6.34], [5.36, 6.13, 3.83], [10.48, 9.71, 0.54], [9.41, 6.54, 10.51], [5.58, 10.02, 2.38], [5.76, 1.48, 8.67], [6.87, 7.6, 9.59], [4.01, 3.69, 4.88], [0.46, 7.32, 1.98], [3.13, 0.45, 4.07], [5.85, 8.99, 4.92], [1.46, 5.49, 4.47], [5.13, 4.52, 7.56], [5.05, 9.69, 10.24], [5.79, 6.71, 1.41], [2.3, 8.21, 10.48], [1.78, 5.73, 9.88], [7.82, 8.81, 1.81], [10.21, 3.69, 9.03], [8.73, 5.92, 3.63], [9.78, 8.96, 8.14], [2.23, 10.39, 1.45], [9.35, 2.43, 3.76], [7.03, 3.65, 6.07], [4.3, 9.16, 7.42], [4.22, 6.79, 9.34]], "Si": [[7.17, 10.23, 2.32], [3.19, 8.12, 6.74], [0.93, 4.39, 5.57], [6.93, 10.12, 5.29], [2.21, 1.55, 8.28], [4.52, 6.58, 2.49], [2.63, 7.06, 9.41], [9.62, 9.14, 6.49], [6.7, 4.83, 7.21], [0.61, 10.65, 1.62], [9.98, 2.23, 8.32]], "Zn": [[2.11, 8.2, 1.75], [3.67, 4.96, 6.38], [7.06, 1.89, 7.32], [9.53, 8.11, 1.26], [3.16, 9.97, 10.37], [7.11, 6.01, 2.74], [4.79, 0.32, 7.29], [10.66, 6.07, 3.36], [1.39, 4.26, 8.73], [9.66, 0.62, 4.23], [5.84, 0.75, 10.57], [8.78, 3.89, 2.49], [5.34, 8.36, 8.76], [9.07, 1.66, 0.51], [5.82, 3.86, 4.41], [0.62, 2.84, 2.78], [6.13, 8.49, 0.7], [8.92, 3.17, 5.44], [2.94, 2.03, 5.18], [8.87, 6.25, 5.56], [8.71, 7.68, 9.12], [6.32, 3.15, 1.14], [0.45, 5.79, 0.64], [8.81, 4.7, 9.99], [5.73, 7.17, 5.45], [4.73, 3.16, 8.93], [2.81, 4.43, 3.48], [0.1, 10.15, 9.33], [3.49, 1.17, 2.29], [5.87, 5.86, 9.94], [3.61, 3.68, 0.86], [4.25, 9.52, 3.86], [1.44, 10.07, 4.73]]}}, "density": {"method": "The volume that VASP's r²SCAN+rVV10 gave after the learned potential's quench.", "known_error": "It was 4% from the measured density (root mean square) in 45 oxide glasses and dense films.", "g_per_cm3": 4.57}, "thermal_conductivity": {"method": "Calculated by the harmonic theory of Allen and Feldman, in r²SCAN+rVV10 without spin, by our plane-wave PAW DFT code. That relaxed the cell's atoms again at its volume, to 0.003 eV/Å, and found its force constants by perturbation theory, at 500 eV and Γ. They were interpolated to 4×4×4 wavevectors, with the long-ranged forces of the Born charges. A mode's diffusivity sums its couplings to the others by the heat flux, and we gave that sum's delta function a Gaussian's standard deviation of 1.1 meV, which is four spacings of the lower half of the modes. The modes have Bose–Einstein statistics, and the structure is frozen at every temperature. Anharmonicity, the long free paths of sound waves, any electrons' heat and a film's interfaces are left out.", "known_error": "It usually reads low, and it failed its check on films. For about 55 bulk oxide glasses at room temperature, it gave a median 0.8 of the measured value, and 0.65 to 1.1 for eight in ten. About a quarter of those were measured as diffusivities, which we multiplied by our own heat capacities. For 19 oxide and nitride films the median was 0.8 too, but that range was 0.5 to 1.6, and it predicted the changes between one laboratory's films no better than assuming none. In–Zn and In–Ga–Zn oxides read 0.45 to 0.75, and no oxide of Hf or Zr could be checked. Other temperatures are nearly unchecked, and the cold values can be much lower still, as Si₃N₄'s was at 100 K.", "at_300_k_w_per_m_k": 0.651, "along_x_y_and_z_at_300_k_w_per_m_k": [0.698, 0.608, 0.647], "by_temperature_w_per_m_k": {"100 K": 0.412, "150 K": 0.514, "200 K": 0.578, "250 K": 0.62, "300 K": 0.651, "400 K": 0.69, "500 K": 0.713, "600 K": 0.727}}, "dielectric_response": {"method": "Perturbation theory in r²SCAN+rVV10 by our DFT code, on a shifted 2×2×2 mesh, with the ions' part from the harmonic modes at Γ. One soft mode can dominate that part in a cell.", "known_error": "These weren't themselves checked against measurements. In 356 oxide cells both constants were a median 2% above those of a method in VASP, whose static constant erred by about 25% against measured oxides. That one was 1.6 to 1.8 times too high for five of nine films with much La or Zr, and only 0.4 to 0.6 of the four highest measured constants, those of Nb₂O₅, SrTa₂O₆, LaLuO₃ and a bismuth borate.", "electronic_dielectric_constant": 3.32, "static_dielectric_constant": 9.64, "mean_born_charges_e": {"O": -1.87, "Si": 3.15, "Zn": 2.06}}, "run_times": ["r²SCAN+rVV10 relaxation, perturbation theory with a field and Allen–Feldman sums in our DFT code (99 atoms): 480 s on 16 vCPUs (AMD EPYC)."]}